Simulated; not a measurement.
{"formula": "Dy3NiAlS7", "space_group": "P6_3", "property": "lattice thermal conductivity", "of": {"temperature_K": 600}, "method": {"name": "the phonons' Boltzmann equation with three-phonon, four-phonon and isotope scattering but none by spins, and wave-like tunnelling between branches, on forces from r²SCAN", "program": "Our DFT code, phono3py 4.13 and FourPhonon 1.3, with our own scripts for the force constants", "known_error": "In our test of r²SCAN near 300 K on 7 crystals with such strongly damped phonons, it was typically a factor of 1.4 from the measured value, and mostly too low. None of those was a metal or a magnet, or held hydrogen."}, "notes": ["The crystal is taken as perfectly ordered, and any mixing of its elements on one kind of site, as in a solid solution, would usually lower the conductivity, and greatly if their masses differ widely.", "The conductivity is a mean over directions, for the perfect lattice as it is at 0 K, whether or not that survives to this temperature.", "The force constants were fitted to the forces in 58 randomly displaced supercells, with Born charges found by perturbation theory in our DFT code with PBEsol+U, on the crystal as relaxed in that, with a U of 6.2 eV on Ni.", "The forces are those of the antiferromagnetic state that was calculated, at 0 K. Heat that the spins carry is left out, and so is their scattering of phonons. That scattering would lower the lattice's part, above all where the spins are disordered. In our test at 300 K, MnF₂, MnO and MnTe, and NiO and Fe₂O₃ with a U, came out at 0.7 to 1.4 times their measured conductivities, but Cr₂O₃ at 3.4 times.", "The strongest bonds set the cubic forces' share, which says little of a loosely held atom.", "The carriers' medians are weighted by the heat that each mode carries, and that of the free path needn't be the product of the other two. These medians follow whichever modes still carry the heat, so more scattering can raise them.", "Branches are counted from the lowest at each wavevector.", "The phonons' mesh has 225 wavevectors, and a listed mode's share of the heat is that of all its equivalent wavevectors together. The modes nearest Γ also stand for the longer waves that the mesh misses, so their shares, and those of the lowest frequencies, depend on the mesh.", "Tunnelling between branches is in the conductivity, and is left out of the shares of the heat and of the medians.", "The 4f levels of Dy, which scatter phonons and hold heat in a real crystal, are left out.", "An element's sites are numbered in the order in which the structure lists them.", "The heat capacity and the diffusivity too are the vibrations' alone.", "Wavevectors q are in the reciprocal axes of the conventional cell.", "Our tests of these vibrations against measurement had no crystal with a partly filled 4f shell in the core.", "The remaining notes are on the crystal's structure and ground state.", "Dy is calculated as trivalent, with its 4f electrons held in the core, so their moment and levels are left out. Its PAW file is pslibrary's, regenerated with an added f projector that was set by agreement with VASP.", "r²SCAN can choose the wrong magnetic order, or give one to a crystal that really has none."], "caution": "Some of these results are doubtful; see the notes after them.", "values": {"conductivity_W_per_m_K": 0.99, "conductivity_by_axis_W_per_m_K": {"a": 0.84, "b": 0.84, "c": 1.3}, "isotopically_pure_conductivity_W_per_m_K": 0.99, "conductivity_in_100_nm_grains_W_per_m_K": 0.83, "conductivity_by_axis_within_one_100_nm_grain_W_per_m_K": {"a": 0.73, "b": 0.73, "c": 1.0}, "frequency_below_which_heat_is_carried_in_100_nm_grains_cm-1": {"50%": 39, "90%": 100}, "percent_of_heat_by_the_lowest_three_branches_in_100_nm_grains": 72, "lattice_thermal_diffusivity_mm2_per_s": 0.49, "isochoric_heat_capacity_MJ_per_m3_K": 2.0, "heat_carriers": {"median_free_path_nm": 17, "median_speed_km_per_s": 2.3, "median_lifetime_ps": 7.1, "percent_of_heat_capacity_that_carries_half_the_heat": 0.49}, "frequency_below_which_heat_is_carried_cm-1": {"50%": 36, "90%": 83}, "percent_of_heat_by_frequency_cm-1": {"0 to 40": 58, "40 to 60": 21, "60 to 80": 8, "80 to 100": 4, "100 to 120": 2, "120 to 140": 2, "over 140": 5}, "percent_of_heat_by_branch": {"1": 27, "2": 26, "3": 24, "4": 5, "5": 1, "6": 1, "7 to 72": 16}, "modes_that_carry_the_most_heat": [{"branch": 3, "at": "q = (0, 0, 1/9)", "equivalent_wavevectors": 2, "frequency_cm-1": 28, "speed_km_per_s": 4.6, "lifetime_ps": 31, "percent_of_heat": 10.0}, {"branch": 1, "at": "q = (1/5, 0, 1/9)", "equivalent_wavevectors": 12, "frequency_cm-1": 25, "speed_km_per_s": 2.3, "lifetime_ps": 14, "percent_of_heat": 7.3}, {"branch": 3, "at": "q = (1/5, 0, 0)", "equivalent_wavevectors": 6, "frequency_cm-1": 35, "speed_km_per_s": 3.5, "lifetime_ps": 8.4, "percent_of_heat": 6.5}, {"branch": 2, "at": "q = (1/5, 0, 1/9)", "equivalent_wavevectors": 12, "frequency_cm-1": 26, "speed_km_per_s": 2.4, "lifetime_ps": 9.8, "percent_of_heat": 5.7}, {"branch": 3, "at": "q = (1/5, 0, 1/9)", "equivalent_wavevectors": 12, "frequency_cm-1": 45, "speed_km_per_s": 3.2, "lifetime_ps": 5.6, "percent_of_heat": 5.5}, {"branch": 2, "at": "q = (1/5, 0, 0)", "equivalent_wavevectors": 6, "frequency_cm-1": 22, "speed_km_per_s": 2.6, "lifetime_ps": 12, "percent_of_heat": 5.1}, {"branch": 1, "at": "q = (1/5, 0, 0)", "equivalent_wavevectors": 6, "frequency_cm-1": 21, "speed_km_per_s": 2.5, "lifetime_ps": 13, "percent_of_heat": 5.0}, {"branch": 1, "at": "q = (1/5, 0, 2/9)", "equivalent_wavevectors": 12, "frequency_cm-1": 36, "speed_km_per_s": 2.3, "lifetime_ps": 7.7, "percent_of_heat": 3.2}], "heat_capacity_weighted_anharmonic_linewidth_percent_of_frequency": 4.6, "cubic_forces_at_classical_thermal_displacements_percent_of_harmonic": 25, "four_phonon_percent_of_heat_carrying_phonons_scattering": 10, "tunnelling_percent_of_conductivity": 26}, "structure": {"cell": {"a": 9.545, "c": 6.142}, "sites": [["Dy", "6c", 0.156, 0.3768, 0], ["Ni", "2a", 0, 0, 0.3336], ["Al", "2b", "1/3", "2/3", 0.4254], ["S", "2b", "1/3", "2/3", 0.788], ["S", "6c", 0.0897, 0.5679, 0.2713], ["S", "6c", 0.101, 0.2322, 0.594]], "relaxed_in": "r²SCAN", "starting_structure": "a calculated one from the Materials Project"}, "ground_state": {"method": "r²SCAN", "program": "our DFT code", "energy_above_hull_meV_per_atom": 1, "magnetic_order_without_4f_moments": "antiferromagnetic"}, "notes_on_the_results": {"notes": ["The conductivity would be 9% higher without four-phonon scattering, and unchanged in the relaxation-time approximation.", "Our own correction for the longest sound waves, which phono3py's mesh samples poorly, gives 14% of the conductivity.", "The grains' walls are taken to scatter every phonon. The conductivity in grains includes 0.26 W/(m K) of tunnelling, which was calculated again with the walls' scattering added to the modes' widths. The values by axis within one grain include tunnelling.", "Tunnelling isn't calculated again for the mean values without four-phonon scattering and with one isotope of each element, but is held at 0.26 W/(m K).", "By the fitted force constants, the lowest optical mode at Γ is 47 cm⁻¹, moving the atoms mostly perpendicular to c, with 89% of its kinetic energy on Dy and 10% on S; and the lowest mode of the waves that double the cell, at M, is 41 cm⁻¹, moving the atoms mostly perpendicular to c, with 80% of its kinetic energy on Dy and 18% on S (10% on S2). A mode can be low because its atoms are heavy, so these shares needn't show which atom is held most loosely.", "At 600 K its phonons are strongly damped. Heat then also shifts their frequencies, which is left out, and can change the value by a third or more.", "A separate calculation of its harmonic spectrum, by frozen waves, found no imaginary mode at its own wavevectors.", "The remaining notes are on the crystal's structure and ground state.", "Without a U, the gap in r²SCAN of a compound with moments on an open d shell can be several times too narrow."]}, "run_times": {"this_property": ["Drawing of randomly displaced supercells: 2 s on 4 vCPUs (AMD EPYC).", "Our DFT code, r²SCAN single point, 62 runs (spin-polarised): from 20 s (120 atoms, 2 k-points) to 2.8 min (120 atoms, 12 k-points) on 16 vCPUs, summing to 48 min.", "Our DFT code, PBEsol+U single point (24 atoms, 36 k-points, spin-polarised): 75 s on 4 vCPUs (AMD EPYC).", "Our DFT code, PBEsol+U single point (24 atoms, 96 k-points, spin-polarised): 38 s on 16 vCPUs (AMD EPYC).", "Our DFT code, PBEsol+U relaxation (24 atoms, 36 k-points, spin-polarised, 7 steps): 1.9 min on 16 vCPUs (AMD EPYC).", "Our DFT code, PBEsol+U single point with band energies, 2 runs (24 atoms, 96 k-points, spin-polarised): 80 s (bands at 41 k-points) and 93 s (bands at 59 k-points) on 16 vCPUs (AMD EPYC).", "Our DFT code, PBEsol+U DFPT permittivity and Born charges with their ground state (24 atoms, 45 k-points, 288-point k-mesh for the field's response in a reduced basis, spin-polarised): 5.8 min on 32 vCPUs (AMD EPYC).", "phono3py and FourPhonon, phonon Boltzmann transport with three-phonon scattering and randomly sampled four-phonon processes, after a fit of force constants to given forces (24 atoms, 225 three-phonon q-points): 2.6 min on 16 vCPUs (Intel Xeon).", "Together these used 18 vCPU-hours."]}}